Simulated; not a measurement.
{"formula": "MoCrRh2", "space_group": "I4/mmm", "property": "plasma frequency and Fermi velocity", "method": {"name": "r²SCAN", "program": "The DFT code and BoltzTraP2 26.3.1", "known_error": "In our tests on 28 metals, its plasma frequencies missed the measured ones by 13% in the median and were mostly too high, most of all in the magnets Fe and FeSn, at 1.7 and 2.6 times the measured."}, "notes": ["BoltzTraP2 interpolated the bands from 440 irreducible k-points. The sums over the Fermi surface are at 300 K, without spin–orbit coupling. The plasma frequency is Drude's, unscreened. All electrons are taken to have one mean free path λ, which isn't calculated. Correlations that make electrons heavier are left out.", "These are the figures of the magnetic order that is given, and can change much with that order.", "The remaining notes are on the crystal's structure and ground state.", "r²SCAN puts the magnetic metals Cr, Fe and Co too low in energy beside many of their compounds, so one that has been made can seem unstable, most of all where that element is among its competing phases.", "r²SCAN can give a metal moments that are too large, or that the real one lacks, and can choose the wrong order."], "structure": {"cell": {"a": 3.835, "c": 7.577}, "sites": [["Mo", "2a", 0, 0, 0], ["Cr", "2b", 0, 0, 0.5], ["Rh", "4d", 0, 0.5, 0.25]], "relaxed_in": "r²SCAN", "starting_structure": "a calculated one from the Alexandria database"}, "values": {"plasma_frequency_eV": 5.01, "rms_fermi_velocity_1e5_m_per_s": 3.87, "resistivity_times_mean_free_path_1e-16_ohm_m2": 8.93, "lowest_plasma_frequency_eV": 4.39, "highest_plasma_frequency_eV": 5.3, "resistivity_times_mean_free_path_along_best_axis_1e-16_ohm_m2": 8.02, "resistivity_times_mean_free_path_along_worst_axis_1e-16_ohm_m2": 11.6}, "ground_state": {"method": "r²SCAN", "program": "dft", "energy_above_hull_meV_per_atom": 80, "magnetic_order": "antiferromagnetic"}, "notes_on_the_results": {"notes": ["The plasma frequency is 5.30 eV in the ab plane and 4.39 along c, with a root mean square of 5.01. On their own k-mesh, these sums have 0.89 states per eV and atom at the Fermi level.", "The resistivity times λ is 8.02 × 10⁻¹⁶ Ω m² in the ab plane and 11.6 along c, with a harmonic mean of 8.93."]}, "run_times": {"this_property": ["r²SCAN single point with band energies, 5 runs (8 atoms, 810 k-points, spin-polarised): from 7 s (bands at 75 k-points) to 28 s (bands at 440 k-points) on 16 vCPUs, summing to 82 s.", "BoltzTraP2, band interpolation and Boltzmann transport, 3 runs (8 atoms, 20 bands): from 9 s (175 irreducible k-points) to 18 s (440 irreducible k-points) on 4 vCPUs, summing to 39 s.", "Together these used 24 vCPU-minutes."]}}